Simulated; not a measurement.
{"formula": "C13H14BrNO", "space_group": "P2_1", "property": "band gap", "method": {"name": "HSE06, without phonons or spin–orbit coupling, but for the values that name the coupling", "program": "dft", "known_error": "In our tests on crystals of molecules or rare-gas atoms, HSE06's gap was 2 to 4.6 eV narrower than our G₀W₀'s and 3.8 narrower than one measured band gap, though 0.3 above one edge of absorption."}, "notes": ["Coordinates of k are in the reciprocal axes of the conventional cell."], "structure": {"cell": {"a": 8.164, "b": 6.92, "c": 10.539, "beta": 102.47}, "sites": [["C", "2a", 0.0285, -0.0007, 0.1876], ["C", "2a", 0.0693, 0.4821, 0.0413], ["C", "2a", 0.0939, 0.9924, 0.942], ["C", "2a", 0.1077, 0.4863, 0.9182], ["C", "2a", 0.1102, 0.5, 0.6157], ["C", "2a", 0.1922, 0.0262, 0.393], ["C", "2a", 0.1932, 0.0102, 0.1697], ["C", "2a", 0.2288, 0.0076, 0.0474], ["C", "2a", 0.2887, 0.4807, 0.9101], ["C", "2a", 0.3123, 0.0308, 0.2988], ["C", "2a", 0.4051, 0.2255, 0.3127], ["C", "2a", 0.4368, 0.869, 0.3355], ["C", "2a", 0.4528, 0.7137, 0.2653], ["H", "2a", 0.0617, 0.5298, 0.513], ["H", "2a", 0.171, 0.47, 0.1257], ["H", "2a", 0.1682, 0.3572, 0.6259], ["H", "2a", 0.2024, 0.6099, 0.6559], ["H", "2a", 0.3133, 0.3783, 0.838], ["H", "2a", 0.3179, 0.3459, 0.3101], ["H", "2a", 0.3656, 0.4393, 1.0043], ["H", "2a", 0.3565, 0.0175, 0.0342], ["H", "2a", 0.331, 0.6232, 0.8851], ["H", "2a", 0.3737, 0.6916, 0.1697], ["H", "2a", 0.4972, 0.2312, 0.4045], ["H", "2a", 0.4712, 0.2436, 0.2338], ["H", "2a", 0.452, 0.1071, 0.6972], ["H", "2a", 0.5197, 0.8883, 0.4303], ["O", "2a", 0.2331, 0.0377, 0.5113], ["N", "2a", 0.0316, 0.0076, 0.3217], ["Br", "2a", 0.1326, 0.9899, 0.7704]], "relaxed_in": "r²SCAN+rVV10", "starting_structure": "a measured one from the Crystallography Open Database"}, "values": {"band_gap_eV": 4.33, "gap_type": "direct", "valence_top_at": "zone-boundary point k = (0.5, 0, −0.5)", "conduction_bottom_at": "zone-boundary point k = (0.5, 0, −0.5)", "least_direct_gap_eV": 4.33, "band_gap_with_spin_orbit_eV": 4.33}, "ground_state": {"method": "r²SCAN+rVV10", "program": "dft", "energy_above_hull_meV_per_atom": 210, "band_gap_eV": 3.53, "magnetic_order": "none"}, "notes_on_the_results": {"notes": ["Spin–orbit coupling doesn't change the gap in r²SCAN on this structure, and so is taken not to change HSE06's.", "The remaining notes are on the crystal's structure and ground state.", "Its volume ends 8% smaller than in the measured structure from which it began. The calculation leaves out thermal and zero-point expansion."]}, "run_times": {"this_property": ["HSE06 single point with band energies (60 atoms, 12 k-points, bands at 8 k-points): 53 s on 16 vCPUs (AMD EPYC).", "r²SCAN single point, 2 runs (60 atoms): 10 s (18 k-points) and 22 s (72 k-points) on 16 vCPUs (AMD EPYC).", "r²SCAN single point with band energies, 2 runs (60 atoms, 18 k-points): 21 s (bands at 34 k-points) and 37 s (bands at 70 k-points) on 16 vCPUs (AMD EPYC).", "r²SCAN+SOC single point with band energies (60 atoms, 18 k-points, with a search for the band edges over many further k-points): 1.9 min on 16 vCPUs (AMD EPYC).", "Together these used 69 vCPU-minutes.", "Of these, the runs added for a study of the band edges with spin–orbit coupling (methods run: r²SCAN, r²SCAN+SOC) used 55 vCPU-minutes.", "A calculation may also rest on runs that weren't added for it."]}}